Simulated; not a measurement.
{"formula": "SrCr3(BO3)4", "space_group": "R32", "property": "magnetocrystalline anisotropy and orbital moments", "method": {"name": "r²SCAN with spin–orbit coupling, by second variation with a local stand-in for r²SCAN's exchange–correlation kernel in the spins' response", "program": "dft", "known_error": "On 20 ferromagnetic metals in our tests, given their measured structures and orders, it had the measured easy direction for 15 and the anisotropy constant within a factor of two for 10, but another order can reverse its sign."}, "notes": ["The finest k-mesh has 1,728 points, with 115 empty bands and a smearing of 0.1 eV.", "The remaining notes are on the crystal's structure and ground state.", "r²SCAN+U can choose the wrong magnetic order, or give one to a crystal that really has none."], "caution": "The crystal's structure or ground state is in some doubt; see the notes after the results.", "values": {"anisotropy_constant_MJ_per_m3": null}, "structure": {"cell": {"a": 9.523, "c": 7.535}, "sites": [["Sr", "3a", 0, 0, 0], ["Cr", "9d", 0.5546, 0, 0], ["B", "3b", 0, 0, 0.5], ["B", "9e", 0.4413, 0, 0.5], ["O", "9e", 0.5878, 0, 0.5], ["O", "9e", 0.8543, 0, 0.5], ["O", "18f", 0.0295, 0.2196, 0.1978]], "relaxed_in": "r²SCAN+U (U = 1 eV on Cr)", "starting_structure": "a calculated one from the Alexandria database"}, "ground_state": {"method": "r²SCAN+U", "program": "dft", "energy_above_hull_meV_per_atom": 56, "magnetic_order": "ferromagnetic"}, "notes_on_the_results": {"notes": ["None of the figures below is given as a value, since it is an oxide or a halide that comes out as a metal, which is often false and then spoils the anisotropy.", "Spin–orbit coupling is added to the collinear state by second variation. In r²SCAN the spin moments within atomic spheres are Cr 2.18 μB. This calculation leaves out the U, so its moments and gap differ from the ground state's. The net spin moment gives μ₀M = 0.47 T.", "The spins come out lying in the plane at right angles to c. Along c they cost 0.108 meV per magnetic atom more, so K = −0.263 MJ/m³, to within about 0.052 from the k-points and their smearing.", "Orbital moments within atomic spheres, in second variation, with the spins along c and then along a, and positive where parallel to the atom's spin: Cr −0.031 and −0.039 μB.", "The remaining notes are on the crystal's structure and ground state.", "The ground state's Fermi level lies about 0.3 eV below a gap of about 2.6 eV, with 1 hole between them for every 20 atoms. A functional without exact exchange, or a high symmetry, can spread out a carrier that the real crystal traps.", "The crystal comes out as a metal with its U, which suits insulators: a U favours moments, and an order of charges or orbitals that would open a gap can be missed."]}, "run_times": {"this_property": ["r²SCAN single point with force-theorem magnetic anisotropy, 2 runs (20 atoms, 6×6×6 k-mesh, spin-polarised): 67 s and 2.9 min (12×12×12 k-mesh for the non-self-consistent bands) on 16 vCPUs (AMD EPYC).", "pymatgen, Ewald sums of magnetic dipoles: 1 s on 4 vCPUs (AMD EPYC).", "Together these used 64 vCPU-minutes."]}}